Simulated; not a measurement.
{"formula": "NaSrAlH6", "space_group": "F-43m", "property": "electric field gradients and quadrupole couplings", "method": {"name": "r²SCAN", "program": "dft", "known_error": "In our tests on 74 crystals, 83 quadrupole couplings of various elements lay typically 10% from the measured ones, and within 25% four times in five, though small ones can be far off."}, "notes": ["The gradients are for atoms at rest. Vzz is the tensor's principal value of largest size. A coupling is the size of eQVzz/h, for the isotope's tabulated quadrupole moment Q (Stone, IAEA, INDC(NDS)-0833, 2021).", "Our tests had no ²H.", "The remaining notes are on the crystal's structure and ground state.", "The gap in r²SCAN is typically 20 to 30% too narrow, by our tests."], "caution": "The crystal's structure or ground state is in some doubt; see the notes after the results.", "structure": {"cell": {"a": 7.392}, "sites": [["Na", "4a", 0, 0, 0], ["Sr", "4b", 0.5, 0.5, 0.5], ["Al", "4c", 0.25, 0.25, 0.25], ["H", "24g", 0.0156, 0.25, 0.25]], "relaxed_in": "r²SCAN", "starting_structure": "a calculated one, made by putting other elements into a structure from the Materials Project or the Crystallography Open Database and relaxing it with the learned potential PET-OMat"}, "values": {"sites": {"Na": {"Vzz_1e21_V_per_m2": 0.0}, "Sr": {"Vzz_1e21_V_per_m2": 0.0}, "Al": {"Vzz_1e21_V_per_m2": 0.0}, "H": {"Vzz_1e21_V_per_m2": 0.46, "asymmetry": 0.44, "Vzz_axis": "along ⟨100⟩ (towards a neighbouring Al)", "isotope": "2H", "quadrupole_coupling_size_MHz": 0.032, "highest_NQR_line_MHz": 0.027}}}, "ground_state": {"method": "r²SCAN", "program": "dft", "energy_above_hull_meV_per_atom": 10, "magnetic_order": "none"}, "notes_on_the_results": {"notes": ["The remaining notes are on the crystal's structure and ground state.", "The crystal lies 10 meV per atom above another structure of this formula, one built by analogy with a form of NaSrAlF₆, in space group Pna2_1."]}, "run_times": {"this_property": ["r²SCAN single point with electric field gradients (9 atoms, 7×7×7 k-mesh): 5 s on 4 vCPUs (Intel Xeon)."]}}